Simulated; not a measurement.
{"material": "amorphous SiO₂/largely crystalline HfO₂ with an oxide layer of 50% Sr and 50% Y", "family": "dipole layers between amorphous silica and largely crystalline hafnia", "design": {"dopant": "Sr", "codopant": "Y", "share": 50}, "added_cations_1e14_per_cm2": {"Sr": 3.63, "Y": 3.63}, "method": "Learned potentials made this structure. NEP89 quenched the two films, and PET-MAD relaxed them, and then, with every mass set to 25 u, melted the middle of the stack at 5000 K, held it at 3200 K for 4.5 ps, cooled it to 1400 K in 9 ps and then to 100 K, and relaxed it. r²SCAN at 500 eV (PAW, Γ point, dipole correction) then relaxed it for up to 12 steps, towards 0.12 eV/Å. Atoms tagged 0 stayed where the potentials put them, and those tagged 2 moved as one body. The undoped stacks' and crystalline oxides' values were calculated beforehand in the DFT code, with the same PAW files. A threshold shift is the vacuum step of a blank, which is the same stack with a layer of HfO₂, less this stack's.", "check_against_measurements": "This method missed its check: for six elements, differences between mean shifts were 0.32 V off, where 0.25 was allowed and predicting no change gives 0.44. That supports a large change's direction, and not its size. The other quantities are unchecked. Measured with Sr alone, in other stacks: the most negative of five caps of unknown dose (Kirsch et al., Applied Physics Letters, 2008), whose shifts were 0.25 to 0.6 V in size (Sivasubramani et al., VLSI Symposium 2007). Measured with Y alone, in other stacks: −0.14 V for 0.1 nm of its oxide, and −0.22 V for 0.7 nm (Zheng et al., IEEE Transactions on Electron Devices, 2022).", "limits": "There is no silicon channel, gate metal or fixed charge, and the layer was put at the interface by hand. The potentials have no explicit long-range electrostatics. PET-MAD's energies favour large dipoles more than r²SCAN's do, so it probably exaggerates differences between layers. The slab's free faces can set its gap. The melt's height is fixed by an assumed volume for each oxide, which the added thickness mostly repeats.", "note": "This is one small glass. Its step scatters from glass to glass by 0.6 to 1.2 V, depending on the layer, so only the mean of many is a prediction. A state's shares are as the DFT code divides it among the atoms, and another division would give other shares.", "zero_of_the_shifts": "The blank only adds HfO₂ to HfO₂, which should shift nothing, yet its vacuum step lies 0.26 ± 0.05 V from that of the stack with no layer, for an unknown cause. So the zero of these shifts is unsure by about that much, and those from the blank were mostly more negative than the measured ones.", "threshold_shift_of_all_cells_V": {"mean": -0.611, "standard_error": 0.078, "cells": 128, "mean_from_the_stack_with_no_layer": -0.346}, "r2SCAN": {"vacuum_step_hafnia_less_silica_eV": -0.359, "slab_gap_eV": 4.223, "highest_filled_state_shares": {"O": 0.95, "Si": 0.0, "Hf": 0.02, "Sr": 0.01, "Y": 0.01}, "lowest_empty_state_shares": {"O": 0.57, "Si": 0.13, "Hf": 0.26, "Sr": 0.03, "Y": 0.01}, "threshold_shift_V": -1.285, "largest_force_left_eV_per_angstrom": 0.07, "dopants": {"Sr": {"effective_coordination_number": 5.12, "oxygen_bond_angstrom": 2.57, "share_of_its_oxygens_on_Si": 0.63, "share_of_its_oxygens_on_Hf": 0.47}, "Y": {"effective_coordination_number": 4.63, "oxygen_bond_angstrom": 2.211, "share_of_its_oxygens_on_Si": 0.32, "share_of_its_oxygens_on_Hf": 0.68}}, "Si_O_Si_bridges": 43, "oxygens_on_one_Si": 10, "O_O_bonds": 0}, "structure_from_the_learned_potentials": {"cell_angstrom": [10.5, 10.5, 29.0], "elements": "O O O O O O Si Si Si O O O Si O Si Si Si Si O O O O O Si O O O Si O O Si O O O Si O O O Si O O Si O O O O O Si Si O Si O O O O O Si O O Si O Si O Si Si Si O O Si O O O O Hf Hf O Hf Hf O O Hf O O O Hf O O O O O O O Hf O Hf O O O O O Hf Hf O O O Hf Hf Hf O Hf O Hf O O O Hf O Hf O O O O O Hf O O O O O Hf O O Hf O Hf O O O Hf O O Hf Hf O O O O O Sr Y O O Sr O O O O Y Y Y Sr Sr", "tags": "110011000000110100011000011101011011011011000001000010111000010101010111122221121222212121222121212221222112111121121212212111122212111111112212111111111111111111", "positions_angstrom": [[9.967, 5.399, 12.541], [2.96, 6.927, 12.799], [2.245, 6.961, 5.872], [9.739, 0.756, 5.085], [1.293, 1.562, 11.262], [7.816, 10.108, 9.27], [4.377, 3.445, 6.653], [8.325, 4.834, 6.434], [2.793, 5.748, 6.8], [3.972, 4.904, 6.021], [1.731, 2.239, 8.723], [9.006, 8.667, 5.413], [6.55, 8.959, 13.38], [5.786, 8.502, 12.018], [6.05, 4.673, 8.661], [8.193, 1.025, 12.527], [5.438, 9.182, 6.49], [8.047, 7.608, 6.21], [8.058, 1.578, 6.856], [3.852, 5.494, 10.624], [4.002, 8.067, 10.124], [2.16, 9.079, 7.622], [0.265, 2.458, 6.662], [9.608, 6.411, 8.444], [4.755, 3.789, 8.214], [6.617, 3.945, 10.002], [3.348, 9.922, 11.901], [9.267, 10.498, 9.936], [3.973, 8.956, 5.814], [7.244, 4.777, 12.544], [6.451, 1.424, 6.734], [7.46, 2.185, 11.664], [1.409, 5.911, 10.978], [10.213, 9.863, 7.292], [10.433, 5.217, 11.04], [0.062, 3.749, 10.349], [1.187, 9.284, 5.215], [5.71, 6.211, 9.044], [4.074, 3.525, 13.492], [9.506, 5.06, 7.546], [9.475, 6.086, 10.011], [2.79, 5.678, 11.872], [5.422, 9.258, 8.133], [1.712, 4.614, 7.272], [3.032, 2.526, 6.54], [6.487, 8.022, 6.083], [5.645, 2.652, 6.022], [4.203, 6.598, 9.486], [9.346, 2.083, 5.996], [3.34, 6.514, 8.113], [2.411, 8.58, 6.087], [6.914, 4.845, 7.28], [5.434, 9.197, 14.518], [8.411, 7.38, 7.819], [0.067, 9.441, 9.714], [9.785, 1.439, 9.441], [0.59, 2.252, 10.021], [0.404, 7.352, 8.216], [8.251, 6.157, 5.497], [1.647, 2.975, 7.294], [6.047, 0.08, 5.93], [4.549, 9.151, 11.211], [5.942, 1.275, 8.267], [6.676, 3.636, 11.624], [10.173, 9.781, 5.671], [6.216, 10.355, 9.042], [8.738, 3.546, 5.512], [7.003, 0.108, 13.228], [0.667, 8.96, 8.236], [5.175, 3.27, 12.24], [5.338, 10.411, 10.394], [4.431, 4.335, 14.823], [4.228, 4.02, 17.7], [2.028, 4.445, 22.382], [9.026, 4.439, 22.388], [0.277, 0.304, 22.091], [0.282, 7.029, 23.484], [7.237, 8.149, 19.758], [5.489, 9.49, 20.322], [7.28, 5.554, 22.104], [1.031, 8.437, 16.041], [7.28, 0.305, 22.098], [5.531, 5.885, 23.915], [0.261, 3.025, 21.9], [3.778, 1.776, 23.484], [8.936, 7.034, 19.044], [2.027, 0.636, 23.901], [5.884, 6.371, 16.238], [5.525, 3.073, 23.868], [1.949, 9.425, 20.234], [2.037, 8.329, 23.847], [3.796, 8.278, 21.895], [0.273, 1.777, 23.483], [10.286, 6.777, 16.378], [3.786, 7.031, 23.483], [0.716, 1.4, 18.821], [9.032, 8.326, 23.861], [7.762, 8.01, 13.703], [2.033, 5.889, 23.907], [2.02, 3.075, 23.85], [5.532, 9.69, 22.379], [0.292, 7.987, 19.791], [9.028, 0.631, 23.908], [3.781, 0.305, 22.089], [5.536, 8.327, 23.858], [7.331, 3.392, 19.743], [5.373, 0.178, 18.627], [5.531, 4.44, 22.391], [5.553, 7.071, 19.444], [3.96, 3.209, 19.523], [2.092, 3.834, 20.102], [5.828, 4.434, 16.465], [5.523, 0.63, 23.906], [6.007, 1.989, 19.095], [1.983, 6.904, 19.596], [7.276, 1.777, 23.49], [3.789, 9.068, 18.299], [9.027, 9.69, 22.381], [7.157, 9.564, 18.356], [9.035, 5.883, 23.912], [3.786, 3.026, 21.902], [0.367, 9.104, 18.102], [3.784, 5.553, 22.099], [2.072, 0.004, 18.403], [0.027, 4.354, 18.032], [5.503, 4.242, 20.323], [7.33, 4.477, 18.031], [9.019, 3.074, 23.866], [7.274, 3.024, 21.905], [2.03, 9.694, 22.375], [9.087, 9.324, 20.286], [0.278, 5.551, 22.098], [3.752, 7.847, 19.869], [6.656, 2.76, 15.485], [0.138, 3.158, 19.687], [9.065, 4.419, 20.315], [0.379, 3.106, 15.328], [1.957, 10.285, 16.436], [8.958, 2.726, 15.402], [8.83, 2.029, 19.584], [0.276, 8.276, 21.898], [7.284, 7.03, 23.49], [9.112, 5.594, 17.517], [7.286, 8.275, 21.9], [8.914, 1.227, 16.577], [2.65, 7.34, 16.078], [3.702, 1.972, 13.854], [3.555, 1.259, 19.02], [1.327, 8.491, 12.103], [4.652, 8.15, 16.271], [9.032, 0.012, 11.546], [8.442, 4.789, 15.705], [3.611, 1.714, 10.917], [9.123, 1.664, 13.655], [2.829, 4.213, 12.652], [5.104, 0.086, 16.696], [0.673, 9.113, 14.276], [5.5, 1.011, 14.88], [9.158, 0.262, 18.425], [8.4, 5.981, 13.838], [1.918, 4.859, 16.252], [1.248, 1.093, 14.228]]}, "structure_after_r2SCAN": {"cell_angstrom": [10.5, 10.5, 29.0], "elements": "O O O O O O Si Si Si O O O Si O Si Si Si Si O O O O O Si O O O Si O O Si O O O Si O O O Si O O Si O O O O O Si Si O Si O O O O O Si O O Si O Si O Si Si Si O O Si O O O O Hf Hf O Hf Hf O O Hf O O O Hf O O O O O O O Hf O Hf O O O O O Hf Hf O O O Hf Hf Hf O Hf O Hf O O O Hf O Hf O O O O O Hf O O O O O Hf O O Hf O Hf O O O Hf O O Hf Hf O O O O O Sr Y O O Sr O O O O Y Y Y Sr Sr", "tags": "110011000000110100011000011101011011011011000001000010111000010101010111122221121222212121222121212221222112111121121212212111122212111111112212111111111111111111", "positions_angstrom": [[10.202, 5.54, 12.507], [2.932, 6.803, 12.71], [2.245, 6.961, 5.872], [9.739, 0.756, 5.085], [1.27, 1.485, 11.222], [7.826, 10.092, 9.174], [4.377, 3.445, 6.653], [8.325, 4.834, 6.434], [2.793, 5.748, 6.8], [3.972, 4.904, 6.021], [1.731, 2.239, 8.723], [9.006, 8.667, 5.413], [6.542, 8.838, 13.242], [5.791, 8.37, 11.874], [6.05, 4.673, 8.661], [8.102, 0.93, 12.382], [5.438, 9.182, 6.49], [8.047, 7.608, 6.21], [8.058, 1.578, 6.856], [3.954, 5.477, 10.566], [3.953, 8.07, 10.058], [2.16, 9.079, 7.622], [0.265, 2.458, 6.662], [9.608, 6.411, 8.444], [4.755, 3.789, 8.214], [6.668, 3.988, 9.984], [3.363, 9.864, 11.885], [9.263, 10.48, 9.865], [3.973, 8.956, 5.814], [7.535, 4.59, 12.53], [6.451, 1.424, 6.734], [7.35, 2.06, 11.502], [1.49, 5.828, 10.741], [10.213, 9.863, 7.292], [10.498, 5.212, 10.987], [0.025, 3.703, 10.379], [1.187, 9.284, 5.215], [5.738, 6.237, 8.982], [4.019, 3.474, 13.329], [9.506, 5.06, 7.546], [9.488, 6.071, 10.004], [2.805, 5.594, 11.729], [5.422, 9.258, 8.133], [1.712, 4.614, 7.272], [3.032, 2.526, 6.54], [6.487, 8.022, 6.083], [5.645, 2.652, 6.022], [4.24, 6.606, 9.448], [9.346, 2.083, 5.996], [3.34, 6.514, 8.113], [2.411, 8.58, 6.087], [6.914, 4.845, 7.28], [5.406, 9.048, 14.35], [8.411, 7.38, 7.819], [0.081, 9.444, 9.694], [9.779, 1.429, 9.39], [0.577, 2.226, 10.008], [0.404, 7.352, 8.216], [8.251, 6.157, 5.497], [1.647, 2.975, 7.294], [6.047, 0.08, 5.93], [4.55, 9.109, 11.158], [5.942, 1.275, 8.267], [6.752, 3.601, 11.589], [10.173, 9.781, 5.671], [6.223, 10.352, 9.03], [8.738, 3.546, 5.512], [6.941, -0.007, 13.075], [0.667, 8.96, 8.236], [5.223, 3.354, 12.18], [5.355, 10.386, 10.386], [4.195, 4.287, 14.681], [4.043, 3.9, 17.453], [1.846, 4.325, 22.086], [8.843, 4.319, 22.092], [0.094, 0.183, 21.794], [0.1, 6.908, 23.187], [7.036, 8.042, 19.466], [5.304, 9.372, 20.027], [7.098, 5.434, 21.807], [0.78, 8.33, 15.772], [7.098, 0.185, 21.801], [5.349, 5.765, 23.618], [0.079, 2.905, 21.603], [3.596, 1.655, 23.187], [8.758, 6.943, 18.776], [1.844, 0.515, 23.604], [5.668, 6.287, 16.031], [5.343, 2.953, 23.571], [1.753, 9.312, 19.933], [1.855, 8.208, 23.55], [3.614, 8.157, 21.598], [0.091, 1.657, 23.186], [9.912, 6.705, 15.978], [3.604, 6.91, 23.186], [0.534, 1.294, 18.504], [8.85, 8.206, 23.564], [7.792, 7.944, 13.549], [1.85, 5.768, 23.61], [1.838, 2.955, 23.553], [5.35, 9.57, 22.082], [0.108, 7.885, 19.515], [8.846, 0.51, 23.612], [3.599, 0.185, 21.792], [5.354, 8.207, 23.562], [7.147, 3.252, 19.478], [5.181, 0.059, 18.337], [5.349, 4.319, 22.094], [5.358, 6.958, 19.166], [3.782, 3.066, 19.266], [1.914, 3.711, 19.813], [5.659, 4.351, 16.255], [5.341, 0.51, 23.609], [5.825, 1.866, 18.802], [1.79, 6.8, 19.281], [7.094, 1.656, 23.194], [3.597, 8.947, 18.01], [8.845, 9.569, 22.084], [6.963, 9.445, 18.055], [8.853, 5.763, 23.616], [3.604, 2.906, 21.605], [0.165, 8.986, 17.802], [3.602, 5.432, 21.802], [1.883, -0.11, 18.106], [-0.128, 4.275, 17.756], [5.323, 4.114, 20.036], [7.148, 4.397, 17.803], [8.837, 2.953, 23.569], [7.092, 2.903, 21.608], [1.848, 9.574, 22.078], [8.901, 9.222, 19.993], [0.096, 5.431, 21.801], [3.563, 7.732, 19.581], [6.45, 2.684, 15.248], [-0.034, 3.041, 19.394], [8.886, 4.304, 20.012], [0.242, 3.0, 15.121], [1.768, 10.155, 16.14], [8.818, 2.651, 15.188], [8.662, 1.909, 19.304], [0.094, 8.156, 21.601], [7.102, 6.91, 23.193], [8.913, 5.479, 17.308], [7.104, 8.155, 21.603], [8.688, 1.126, 16.316], [2.375, 7.21, 15.839], [3.666, 1.9, 13.588], [3.365, 1.126, 18.746], [1.33, 8.36, 11.952], [4.402, 8.026, 15.996], [8.991, -0.068, 11.452], [8.252, 4.649, 15.528], [3.605, 1.672, 10.9], [9.04, 1.599, 13.469], [2.789, 4.089, 12.411], [4.849, -0.006, 16.424], [0.476, 9.011, 14.004], [5.394, 0.89, 14.657], [8.964, 0.14, 18.149], [8.603, 6.007, 13.836], [1.837, 4.707, 16.037], [1.122, 1.017, 13.97]]}, "run_times": ["melt and quench of 2 cells with the learned potential PET-MAD, 64 runs (162 atoms): 1,998 to 7,492 s each on 4 vCPUs (AMD EPYC, Intel Xeon).", "r²SCAN relaxation, 128 runs (162 atoms): 122 to 1,138 s each on 16 vCPUs (AMD EPYC, Intel Xeon).", "HSE06 single point, 4 runs (162 atoms): 464 to 1,174 s each on 16 vCPUs (AMD EPYC, Intel Xeon)."]}